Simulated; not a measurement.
{"material": "amorphous Si₇₄N₁₇H₉ at 2.413 g/cm³", "nominal_atomic_percent": {"H": 9.0, "N": 17.0, "Si": 74.0}, "how_its_cells_were_made": "Learned potentials (NEPs) cooled 6 melts of about 108 atoms (starting temperature 2800 to 3400 K) at 6.7 to 110 K/ps, at the stated density. Of several coolings of each, the amorphous one of lowest energy was annealed by the learned potential PET-MAD. The amorphous ones were 6 from NEP89. VASP, in r²SCAN+rVV10 without spin, then relaxed each glass's atoms at 0 K. Springs hindered gas molecules from forming while it was hot. The density is an input. So fast a quench leaves far more dangling bonds than a real film has, and the composition may really crystallise or unmix.", "cell": "Number 1 of 6. One cell's values scatter about the glass's.", "atoms_in_the_cell": {"H": 10, "N": 18, "Si": 79}, "structure": {"method": "A learned potential's quench, last relaxed in r²SCAN+rVV10 by our DFT code.", "cubic_cell_side_angstrom": 11.952, "positions_angstrom": {"H": [[11.46, 4.27, 8.75], [1.18, 7.86, 5.26], [0.34, 11.22, 2.01], [2.68, 3.45, 2.62], [7.11, 8.19, 4.58], [1.11, 6.03, 9.68], [0.83, 5.14, 7.0], [7.75, 0.09, 9.1], [0.4, 7.91, 0.04], [10.24, 5.19, 10.08]], "N": [[6.3, 7.86, 11.78], [3.81, 10.86, 2.57], [4.79, 8.76, 9.72], [0.51, 1.82, 1.74], [10.34, 6.01, 7.17], [9.82, 2.23, 8.56], [9.87, 2.63, 1.13], [11.42, 8.12, 9.11], [3.84, 9.09, 0.35], [8.52, 2.0, 10.66], [9.03, 1.59, 5.97], [10.67, 11.86, 10.13], [1.94, 0.05, 0.04], [2.07, 8.49, 10.01], [11.49, 2.49, 10.88], [11.08, 3.36, 6.27], [5.88, 8.85, 2.4], [1.55, 9.39, 7.37]], "Si": [[8.09, 6.13, 2.31], [6.06, 4.85, 2.35], [5.5, 9.55, 8.35], [9.39, 5.12, 4.07], [10.17, 8.5, 10.26], [0.26, 4.96, 1.3], [5.14, 4.13, 4.46], [2.5, 10.36, 6.23], [0.83, 9.29, 9.01], [9.0, 9.99, 3.06], [7.01, 6.39, 6.79], [5.1, 8.09, 1.03], [5.46, 0.97, 0.93], [10.41, 1.92, 6.97], [1.01, 3.19, 10.21], [3.8, 0.68, 2.58], [9.34, 11.26, 1.17], [7.93, 9.08, 9.15], [10.24, 1.56, 10.1], [2.24, 5.91, 3.73], [8.34, 3.09, 9.12], [3.46, 9.38, 10.63], [9.68, 1.32, 2.32], [6.69, 4.17, 6.2], [2.84, 9.68, 1.63], [11.4, 4.68, 7.32], [3.29, 5.08, 5.62], [0.14, 7.76, 3.28], [4.21, 5.55, 10.7], [7.56, 6.75, 9.02], [7.89, 0.21, 6.17], [3.3, 6.59, 7.41], [5.14, 7.85, 6.68], [9.06, 10.42, 7.55], [11.2, 7.49, 7.51], [10.8, 10.59, 11.39], [0.24, 0.39, 7.07], [11.48, 7.17, 1.01], [11.83, 1.39, 3.37], [4.17, 11.43, 7.55], [4.29, 1.88, 4.74], [2.44, 2.86, 8.36], [6.71, 2.8, 1.5], [1.4, 7.75, 6.73], [2.92, 11.72, 10.56], [11.15, 11.04, 8.64], [8.8, 5.2, 10.5], [4.87, 1.25, 10.61], [8.55, 3.19, 0.13], [7.24, 0.65, 10.39], [0.59, 11.42, 4.89], [2.27, 0.57, 8.47], [11.0, 9.63, 4.31], [2.42, 6.75, 9.66], [6.16, 2.88, 8.03], [2.41, 2.95, 5.93], [7.61, 9.0, 11.59], [7.4, 8.23, 3.11], [9.21, 7.09, 0.2], [7.28, 11.38, 4.0], [2.51, 4.67, 1.73], [0.26, 3.23, 4.9], [11.51, 2.86, 0.66], [7.16, 11.26, 0.32], [5.66, 7.31, 10.25], [7.63, 1.67, 3.3], [4.39, 5.85, 1.07], [3.93, 8.97, 5.01], [4.39, 3.38, 9.63], [2.74, 3.21, 11.66], [9.16, 6.57, 5.93], [11.73, 5.2, 3.6], [2.52, 8.11, 3.32], [8.4, 3.01, 5.02], [0.93, 10.72, 0.71], [5.65, 1.03, 6.62], [9.89, 8.8, 6.12], [5.18, 10.12, 3.42], [2.08, 1.44, 1.08]]}}, "density": {"method": "It's an input.", "g_per_cm3": 2.41}, "pressure": {"method": "The static pressure at that density, in r²SCAN+rVV10 by our DFT code.", "known_error": "It was within 1.5 GPa of VASP's in 19 films. It depends on the quench, and isn't a prediction of a deposited film's stress.", "gpa": -0.6}, "thermal_conductivity": {"method": "Calculated by the harmonic theory of Allen and Feldman, in r²SCAN+rVV10 without spin, by our plane-wave PAW DFT code. That relaxed the cell's atoms again at its volume, to 0.003 eV/Å, and found its force constants by perturbation theory, at 500 eV and the k-point (¼, ¼, ¼). They were interpolated to 4×4×4 wavevectors. The long-ranged forces of the Born charges are left out in this cell, where the filled and empty levels at that k-point, which may be a defect's, lie within 0.5 eV, and the levels there are smeared by 0.05 eV. A mode's diffusivity sums its couplings to the others by the heat flux, and we gave that sum's delta function a Gaussian's standard deviation of 1.2 meV, which is four spacings of the lower half of the modes. The modes have Bose–Einstein statistics, and the structure is frozen at every temperature. Anharmonicity, the long free paths of sound waves, any electrons' heat and a film's interfaces are left out.", "known_error": "It failed its check, and can read far too low. For 17 films of silicon nitride, silicon and carbon at room temperature, it gave a median 0.7 of the measured value, and 0.4 to 1.0 for eight in ten. It told them apart no better than one constant does. Hydrogenated silicon came out at a third of the measured value, and a bulk diamond-like carbon at under a tenth. Three carbon films read 0.8 to 1.5 at room temperature, and 0.4 to 0.9 at 100 K.", "cautions": ["Some of these results are doubtful; see the notes after them."], "at_300_k_w_per_m_k": 0.732, "along_x_y_and_z_at_300_k_w_per_m_k": [0.759, 0.71, 0.727], "by_temperature_w_per_m_k": {"100 K": 0.429, "150 K": 0.571, "200 K": 0.653, "250 K": 0.701, "300 K": 0.732, "400 K": 0.766, "500 K": 0.784, "600 K": 0.794}, "notes_on_the_results": {"cautions": ["In this cell, halving or doubling the Gaussian changes the value at 300 K by 10%.", "In this cell, halving or doubling the Gaussian changes the value at 100 K by 17%."]}}, "run_times": ["r²SCAN+rVV10 relaxation, perturbation theory and Allen–Feldman sums in our DFT code (107 atoms): 783 s on 16 vCPUs (AMD EPYC)."]}